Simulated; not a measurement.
{"formula": "TiO2", "space_group": "P4_2/mnm", "property": "the cohesive energy", "method": {"name": "diffusion Monte Carlo on cohesion, starting from the crystal as relaxed in r²SCAN", "program": "QMCPACK 4.4.0; Quantum ESPRESSO 7.5", "as_run": ["QMCPACK calculated the energy by diffusion Monte Carlo, with the nodes of LDA's orbitals, for the structure that r²SCAN relaxed, and moved no atom."], "by_quantity": ["cohesive energy: diffusion Monte Carlo"], "in_general": "Fixed-node diffusion Monte Carlo on LDA's orbitals with ccECP pseudopotentials, extrapolated from two supercells and two time steps, without vibrations or spin–orbit coupling. In our tests this set-up missed twelve simple crystals' measurements without zero-point energy (Goldzak et al., 2022) by 0.05 eV per atom on average and 0.12 at most. r²SCAN's average was 0.06. This set-up missed some compounds of Ti or later groups' metals by up to 0.8. Quantum ESPRESSO gives the crystal's orbitals and size corrections, and QMCPACK its energy. The free atoms are QMCPACK's on PySCF's orbitals, or PySCF's alone for H, Li, Be, Na and Mg. Our own scripts extrapolate the energies.", "caveats": ["In our tests, compounds of Ti were bound too weakly, by up to 0.8 eV for each such atom, so the cohesive energy of TiO₂ may be up to 0.27 eV per atom too low, beyond its error.", "The error is that of the walks' statistics and of the extrapolation from two supercells to an endless crystal, with an allowance for the fixed nodes and the pseudopotentials. That allowance, 0.06 eV per atom, mostly cancels between two forms of one formula. But a run scatters by about 0.02, or about its statistical error where that is larger, and such scatter doesn't cancel."]}, "notes": ["QMCPACK calculated the energy by diffusion Monte Carlo, with the nodes of LDA's orbitals, for the structure that r²SCAN relaxed, and moved no atom.", "The error is that of the walks' statistics and of the extrapolation from two supercells to an endless crystal, with an allowance for the fixed nodes and the pseudopotentials. That allowance, 0.06 eV per atom, mostly cancels between two forms of one formula. But a run scatters by about 0.02, or about its statistical error where that is larger, and such scatter doesn't cancel. The statistical error is a chosen aim, which longer walks would lower."], "caution": "Some of these results are doubtful; see the notes after them.", "structure": {"cell": {"a": 4.597, "c": 2.953}, "sites": [["Ti", "2a", 0, 0, 0], ["O", "4f", 0.3046, 0.3046, 0]], "relaxed_in": "r²SCAN", "starting_structure": "a measured one from the Crystallography Open Database"}, "values": {"cohesive_energy_by_diffusion_Monte_Carlo_in_eV_per_atom": 6.52, "correction_by_diffusion_Monte_Carlo_to_the_cohesive_energy_in_eV_per_atom": null}, "notes_on_the_results": {"notes": ["Cohesive energy by diffusion Monte Carlo: 6.52 ± 0.09 eV per atom, from free atoms with the same pseudopotentials, without zero-point motion.", "r²SCAN itself gives 6.77 eV per atom. The difference, −0.25, doesn't count as a correction, since this set-up may have a larger error for such a compound.", "The walks were in supercells of 12 and 36 atoms at a time step of 0.025 Ha⁻¹, and in the smaller at 0.05 too. Their cohesive energies were first corrected in LDA, by −0.032 and +0.015 eV per atom for their k-points, and by −0.733 and −0.244 for their size, after Kwee, Zhang and Krakauer (2008). The extrapolation to an endless crystal then changes the larger's by +0.045, and that to no time step by −0.079. The walks' statistics alone give an error of 0.038. In our tests, compounds of Ti were bound too weakly, by up to 0.8 eV for each such atom, so the cohesive energy of TiO₂ may be up to 0.27 eV per atom too low, beyond its error."], "on_the_method": {"uncertainty_of_the_calculation": {"cohesive energy": "0.09 eV per atom"}}}, "run_times": {"this_calculation": ["Quantum ESPRESSO, LDA ground states without and with the KZK finite-size correction (6 atoms, 128 k-points, 500 Ry cutoff): 3.6 min on 16 vCPUs (AMD EPYC)."]}}